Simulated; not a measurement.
{"formula": "ScHfP2", "space_group": "I4_1/amd", "property": "relaxed structure and formation energy", "method": {"name": "r²SCAN", "program": "dft", "known_error": "On compounds other than oxides and halides in our tests, it missed measured formation enthalpies by 0.06 eV per atom and volumes by 1.6% on average. Its competing phases and elements may have used any of our builds. Put on one zero, their energies agreed within 0.13 meV per atom in nine of ten, but about one magnetic run in fifty ended in another state."}, "notes": ["A learned potential took the relaxation's first steps, and DFT finished it. No distortion of lower symmetry was looked for, except any that an order of spins or orbitals brings, so the crystal may be unstable against one.", "The values with spin–orbit coupling rest on a further run, with no atom moved. All the others leave it out.", "The hull is built from a list of measured and predicted phases of these elements, in the same method. Most of those were relaxed by a learned potential and then loosely by DFT, which in a few left the potential's cell as it was.", "In our tests the cohesive energies of 22 transition metals missed by 0.4 eV per atom on average, and a compound carries its elements' errors in proportion.", "The states at the Fermi level are averaged over about 0.1 eV.", "The formation energy is relative to hcp Sc (ferromagnetic in r²SCAN, unlike the real metal; the moments lower that metal by about 40 meV per Sc atom), hcp Hf and black P (measured enthalpies usually start from red P or else from white P, which lies higher)."], "values": {"formation_energy_eV_per_atom": -1.574, "energy_above_hull_meV_per_atom": 10, "cohesive_energy_eV_per_atom": 5.86, "band_gap_eV": 0.0, "states_at_fermi_level_per_eV_per_atom": 0.34, "unenhanced_sommerfeld_coefficient_mJ_per_K2_per_mol_of_atoms": 0.81, "density_g_per_cm3": 6.51, "volume_Å3_per_atom": 18.19, "magnetic_order": "none", "formation_energy_with_spin_orbit_eV_per_atom": -1.572, "band_gap_with_spin_orbit_eV": 0.0, "states_at_fermi_level_with_spin_orbit_per_eV_per_atom": 0.34, "dimensions_of_bonding": 3, "is_polar": false, "nearest_neighbours_Å": {"Hf–P": 2.63, "Sc–P": 2.63}, "neighbours": {"Sc": "6 P (4 at 2.63 and 2 at 2.64 Å), 8 Hf (4 at 3.71 and 4 at 3.72 Å) and 4 Sc at 3.72 Å [ScP₆ octahedron]", "Hf": "6 P at 2.63 Å, 8 Sc (4 at 3.71 and 4 at 3.72 Å) and 4 Hf at 3.72 Å [HfP₆ octahedron]", "P": "3 Hf at 2.63 Å and 3 Sc (2 at 2.63 and 1 at 2.64 Å)"}, "lowest_mixture_of_other_formulas": [{"formula": "Sc2HfP3", "space_group": "C2/m", "share_of_atoms": 0.75, "formation_energy_eV_per_atom": -1.633, "structure_is_from": "Alexandria"}, {"formula": "HfP", "space_group": "P6_3/mmc", "share_of_atoms": 0.25, "formation_energy_eV_per_atom": -1.437, "structure_is_from": "the Materials Project"}], "energy_above_that_mixture_meV_per_atom": 10}, "structure": {"origin_choice": 2, "cell": {"a": 5.253, "c": 10.549}, "sites": [["Sc", "4a", 0, 0.75, 0.125], ["Hf", "4b", 0, 0.25, 0.375], ["P", "8e", 0, 0.25, 0.1256]], "relaxed_in": "r²SCAN", "before_relaxation": {"source": "a calculated one from the Alexandria database", "space_group": "I4_1/amd", "origin_choice": 2, "cell": {"a": 5.266, "c": 10.518}, "sites": [["Sc", "4a", 0, 0.75, 0.125], ["Hf", "4b", 0, 0.25, 0.375], ["P", "8e", 0, 0.25, 0.1253]]}}, "notes_on_the_results": {"notes": ["Through its 6 P, Sc shares edges with 4 Sc and 8 Hf, and corners with 4 Sc (Sc–P–Sc 180°) and 2 Hf. Through its 6 P, Hf shares edges with 8 Sc and 4 Hf, and corners with 2 Sc and 4 Hf (Hf–P–Hf 180°).", "Another structure of this formula, one from Alexandria in space group R-3m, lies 3 meV per atom below the crystal, which counts as a tie, and has nearly the same volume.", "No lower state came from starting with parallel or opposed spins."]}, "run_times": {"relaxation_and_ground_state": ["The learned potential PET-MAD, first guess at the structure, which DFT may not use (8 atoms): 15 s on 4 vCPUs (AMD EPYC).", "r²SCAN single point, 8 runs (8 atoms): from 8 s (245 k-points, light settings) to 20 s (245 k-points, spin-polarised, light settings) on 4 vCPUs, summing to 1.7 min.", "r²SCAN single point, 4 runs (16 atoms, 128 k-points, spin-polarised, light settings): 11 to 19 s each on 16 vCPUs (AMD EPYC), summing to 53 s.", "r²SCAN relaxation (8 atoms, 245 k-points, 5 steps): 15 s on 4 vCPUs (AMD EPYC).", "r²SCAN single point with band energies (8 atoms, 400 k-points, bands at 153 k-points): 24 s on 4 vCPUs (AMD EPYC).", "r²SCAN single point with density of states (8 atoms, 147 k-points, 1,176-point k-mesh for the density of states): 17 s on 4 vCPUs (AMD EPYC).", "r²SCAN+SOC single point with density of states (8 atoms, 147 k-points, 1,176-point k-mesh for the density of states): 22 s on 16 vCPUs (AMD EPYC).", "Together these used 32 vCPU-minutes."]}}